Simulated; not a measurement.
{"formula": "Ba2ScO3F", "space_group": "I4mm", "property": "point defect", "of": {"defect": "F vacancy"}, "method": {"name": "DD-RSH-CAM supercell at one k-point, with the atoms held where r²SCAN left them after a search in PBEsol, and corrected for its size", "program": "VASP 6.6.1, with our DFT code for the band gap and the permittivities, and pydefect 0.10.1 for the correction", "known_error": "Seven anion vacancies' levels were 0.2 eV from measured ones on average."}, "notes": ["Charges from +1 to −1 were calculated, in a supercell of 63 atoms whose images lie 11.1 Å apart. There, at one mean-value k-point, away from Γ, VASP relaxed six defect structures with PBEsol, and then, with r²SCAN, the best at each charge that the defect held. A relaxation stops, often at its first step in the second functional, once it is predicted to gain under 4 meV more in the first or 8 meV in the second, and that gain is counted. One that runs out of steps may have up to 50 meV left. The size correction (after Kumagai and Oba) uses a static permittivity of 12 to 21 by axis.", "In our tests on nine oxides of Zn, Cd or main-group metals, DD-RSH-CAM's gap was always wider than the measured one, by 0.7 eV on average. So this gap may be too wide, and levels may lie nearer one edge or both than is given.", "The remaining notes are on the crystal's structure and ground state.", "The gap in r²SCAN is typically 20 to 30% too narrow, by our tests."], "caution": "Some of these results are doubtful; see the notes after them.", "values": {"host_band_gap_eV": 6.5, "stable_charges": [1, 0, -1], "transition_levels": [{"charges": "+1/0", "above_valence_band_eV": 4.1, "below_conduction_band_eV": 2.41}, {"charges": "0/-1", "above_valence_band_eV": 5.43, "below_conduction_band_eV": 1.07}]}, "structure": {"cell": {"a": 4.148, "c": 13.523}, "sites": [["Ba", "2a", 0, 0, 0], ["Ba", "2a", 0, 0, 0.275], ["Sc", "2a", 0, 0, 0.6258], ["O", "2a", 0, 0, 0.4764], ["O", "4b", 0, 0.5, 0.1447], ["F", "2a", 0, 0, 0.8036]], "relaxed_in": "r²SCAN", "starting_structure": "a calculated one from the Materials Project"}, "ground_state": {"method": "r²SCAN", "program": "our DFT code", "energy_above_hull_meV_per_atom": 0, "magnetic_order": "none"}, "notes_on_the_results": {"notes": ["VASP then ran DD-RSH-CAM on three of the defect's structures and on the perfect cell, with the atoms held. Those are the states that were stable in r²SCAN or might become so, and the hybrid hasn't tested any other charge. The valence-band top is the perfect cell's highest level, moved by r²SCAN's step from its k-point to the true top, and the gap of 6.5 eV is DD-RSH-CAM's by our DFT code. DD-RSH-CAM's share of exact exchange falls from 100% at short range to 27% at long range, which is the inverse of the crystal's electronic permittivity, and is half way between at 0.3 Å.", "As the Fermi level rises through the gap, the defect's charge goes from +1 to 0, then −1. (+1/0) lies 4.10 eV above the valence-band top and 2.41 eV below the conduction-band bottom. (0/−1) lies 5.43 eV above the valence-band top and 1.07 eV below the conduction-band bottom.", "Counting from the valence-band top, the study from r²SCAN's energies, in HSE06's gap of 5.0 eV, has (+1/0) at 3.14 eV; (0/−1) at 4.46 eV. That puts (+1/0) 1.90 eV and (0/−1) 0.58 eV below HSE06's conduction-band bottom.", "At a charge of +1, its nearest Sc (at first 2.40 Å away) moves about 0.05 Å outwards, and its nearest Ba (at first 2.66 Å away) moves about 0.05 Å outwards. At a charge of 0, with one unpaired electron and 77% of the atoms' spin on five Ba and one Sc, its nearest Sc (at first 2.40 Å away) moves about 0.05 Å outwards, and its nearest Ba (at first 2.66 Å away) moves about 0.05 Å outwards. At a charge of −1, its nearest Sc (at first 2.40 Å away) moves about 0.05 Å inwards, and its nearest Ba (at first 2.66 Å away) moves by under 0.05 Å on average.", "Another form of this crystal is 4 meV per atom lower, so this one may be unstable to a distortion that this supercell can't hold."]}, "run_times": {"this_property": ["Our DFT code, r²SCAN DFPT permittivity and Born charges with their ground state (7 atoms, 72 k-points, further k-points of its own for the field's response): 20 s on 4 vCPUs (AMD EPYC).", "Our DFT code, RPA@r²SCAN dielectric matrix at one q-point with its ground state (7 atoms, 9 k-points, 1,044 empty bands, 150 eV screening cutoff): 22 s on 16 vCPUs (Intel Xeon).", "Our DFT code, DD-RSH-CAM single point (7 atoms, 75 k-points): 10 s on 16 vCPUs (AMD EPYC).", "Our DFT code, DD-RSH-CAM's screened stand-in single point with band energies (7 atoms, 75 k-points, bands at 2 k-points): 32 s on 16 vCPUs (Intel Xeon).", "Our DFT code, r²SCAN single point (7 atoms, 72 k-points): 5 s on 4 vCPUs (Intel Xeon).", "Our DFT code, HSE06 single point with band energies (7 atoms, 75 k-points, bands at 2 k-points): 17 s on 16 vCPUs (Intel Xeon).", "Our DFT code, r²SCAN single point with band energies (7 atoms, 147 k-points, bands at 4 k-points): 5 s on 4 vCPUs (Intel Xeon).", "Our DFT code, r²SCAN DFPT Γ-point phonons, permittivity and Born charges with their ground state (7 atoms, 72 k-points, further k-points of its own for the field's response): 31 s on 4 vCPUs (AMD EPYC).", "pydefect, finite-size charge corrections, 8 runs: 2 s each on 4 vCPUs (AMD EPYC), summing to 16 s.", "Its runs, timed or not, include those on the perfect crystal, and the semilocal search for the defect's structures."]}}